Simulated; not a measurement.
{"fragment": "C6H6", "formula": "C6H6", "abbreviations": {"C6H6": "benzene, C6H6"}, "face": "Ni(111)", "about": "Part of a network of reactions for the thermal atomic layer deposition of Ni on itself. The slab was cut from the crystal at rev-vdW-DF2's lattice (a = 3.497 Å), and is 6.1 Å thick, with its lowest 50% of atoms held. It's a magnet in rev-vdW-DF2, with up to 0.7 μB on an atom, and the learned potentials that proposed its structures take no spin. In rev-vdW-DF2's tests of this slab with Cl, CO and an adatom, a finer k-mesh than the energies' moved an energy of adsorption by up to 0.01 eV (0.8%), a wider cell (where the site was the same) by 0.007 eV (0.4%), and more held layers by 0.01 eV (0.6%), where the percentages are of those energies' mean size. r²SCAN+rVV10 makes the clean slab a stronger magnet than rev-vdW-DF2 does (0.81 μB an atom against 0.65), and can stand apart on it: counted from CH₄ and H₂, it puts a C atom 0.48 eV higher, against at most 0.13 on the pure metals without spin.", "method": "Plane-wave PAW DFT. rev-vdW-DF2 made the structures and vibrations, from starts that learned potentials proposed, and r²SCAN+rVV10, optB88-vdW and RPBE are single points on those structures. optB88-vdW is close kin to rev-vdW-DF2, so their agreement shows little, and RPBE has no dispersion, so it binds large fragments too weakly. A star marks what is adsorbed. Each fragment is alone in its cell on a clean face, where a film that grows is crowded and rough. Energies are electronic, with no zero-point energy unless they say so. The slab is Ni64, with its lowest 32 atoms held, in a cell of 0.85 nm² by 22.5 Å, with a dipole correction. Its k-mesh is 2×2 shifted for structures and 3×3 shifted for energies, which are extrapolated from a Gaussian smearing of 0.2 eV. Each energy had a search for lower electronic states. rev-vdW-DF2's also tested for a magnet, and the other methods have spin only where it found one. Free molecules and solids were relaxed in rev-vdW-DF2 too, in cells and meshes of their own, and each method has one cutoff for them and the slab. Atoms count as bonded within 1.22 times the sum of their covalent radii plus 0.1 Å, and hollows of different stacking aren't told apart. Wavenumbers are with the slab held still, so by the reduced mass the stretch of a bond to one of its atoms is too low, by up to about half where that atom is much the lighter.", "search": "The learned potential PET-MAD relaxed 112 starts, which were made by docking it at random sites. It then tried 96 changes to the lowest. Another learned potential relaxed 144 more starts. DFT relaxed 3 of the proposed structures.", "known_errors": ["Against 9 binding energies of H, O and small molecules on Ru, Rh and Ir, derived from measurements, the mean absolute error was 0.33 eV (29% of the mean size) in rev-vdW-DF2, 0.49 (43%) in r²SCAN+rVV10, 0.33 (29%) in optB88-vdW and 0.29 (25%) in RPBE. In rev-vdW-DF2, all of them were too strong. RPBE's error is mostly that of NH₃ and two alkanes, which it binds too weakly or not at all. In rev-vdW-DF2, 7 differences between them of over 0.2 eV (0.61 on average) were 25% off, and 100% had the right sign. So rev-vdW-DF2 missed our pass mark (0.2 eV and 25%, with differences under 50% off and 85% right in sign). Trends between faces are barely tested. No measured case had a halogen, a precursor or a large ligand, or was on Mo or a compound.", "A random 75 early fragments were searched again, about three times as hard and from another seed. In rev-vdW-DF2 that found a state over 0.1 eV lower (3% of a mean formation energy) in 6 of them, by at most 0.8 eV. The larger ones among them had had about 50 to 65 starts on PET-MAD, where later ones have 112."], "first_starts_that_became_something_else_on_PET-MAD": {"cyclo[CCHCHCHCHCH]* + H*": 18, "cyclo[CCCHCHCHCH]* + 2 H*": 4}, "adsorption_energy_eV": {"reaction": "C6H6(g) → C6H6*", "rev-vdW-DF2": -1.79, "r²SCAN+rVV10": -1.88, "optB88-vdW": -1.63, "RPBE": -0.01, "range": "1.87 eV, 141% of their mean size (0.25 eV without RPBE)", "signs": "too near zero to tell"}, "formation_energy_eV": {"reaction": "6 CH4(g) → C6H6* + 9 H2(g)", "rev-vdW-DF2": 4.57, "r²SCAN+rVV10": 5.39, "optB88-vdW": 4.65, "RPBE": 6.99, "range": "2.42 eV, 45% of their mean size (0.82 eV without RPBE)", "signs": "agree"}, "desorption": {"about": "Whole, by detailed balance with an ideal gas, assuming that every collision sticks with no barrier, on 15 sites a nm². It may react sooner. The adsorbate's atoms vibrate harmonically on a rigid slab, with imaginary modes and those under 50 cm⁻¹ raised to that, which understates the entropy of what is loosely bound.", "°C": [200, 300, 400], "rev-vdW-DF2_zero_point_change_on_adsorbing_eV": -0.05, "free_energy_of_adsorption_at_10_Pa_eV": {"rev-vdW-DF2": [-0.57, -0.31, -0.05], "r²SCAN+rVV10": [-0.66, -0.4, -0.15], "optB88-vdW": [-0.41, -0.15, 0.11]}, "log10_rate_constant_per_s": {"rev-vdW-DF2": [-2.1, 1.2, 3.5], "r²SCAN+rVV10": [-3.1, 0.4, 2.8], "optB88-vdW": [-0.4, 2.6, 4.7], "range": [2.7, 2.2, 1.9]}, "unbound_at_this_structure_or_too_weakly_bound_for_a_rate_in": ["RPBE"]}, "in_rev-vdW-DF2": {"bonded": "C to 1 Ni (×6)", "bonds_to_the_slab_Å": {"C1–Ni(s)": [2.04], "C3–Ni(s)": [2.07], "C5–Ni(s)": [2.07], "C7–Ni(s)": [2.06], "C9–Ni(s)": [2.07], "C11–Ni(s)": [2.08]}, "own_bonds_Å": {"C1–C3": 1.45, "C3–C5": 1.43, "C5–C7": 1.45, "C7–C9": 1.45, "C1–C11": 1.45, "C9–C11": 1.43}, "bader_charge_e": -0.28, "bader_charges_e": {"C1": -0.1, "C3": -0.1, "C5": -0.1, "C7": -0.1, "C9": -0.1, "C11": -0.1}, "work_function_eV": {"clean": 5.33, "with_it": 4.14}, "d_band_centre_of_the_bonded_atoms_when_clean_eV": -1.46, "moment_of_the_cell_μB": {"clean": 41.45, "with_it": 39.78}, "largest_move_of_a_slab_atom_Å": 0.15, "wavenumbers_cm-1": "84 95 109 285 298 328 419 441 540 550 597 722 731 809 819 866 873 882 930 931 979 1083 1106 1118 1284 1315 1363 1372 1400 1416 3018 3020 3034 3037 3043 3046", "structure_Å": "C1 0.00 0.00 2.05; H2 0.86 -0.51 2.51; C3 -1.28 -0.69 2.06; H4 -1.29 -1.74 2.37; C5 -2.51 0.04 2.06; H6 -3.42 -0.48 2.36; C7 -2.52 1.49 2.05; H8 -3.38 2.00 2.50; C9 -1.25 2.18 2.06; H10 -1.23 3.23 2.37; C11 -0.01 1.45 2.06; H12 0.90 1.97 2.36; Ni(s) 0.57 -0.31 0.12; Ni(s) -1.94 -0.40 0.11; Ni(s) -3.11 1.81 0.11; Ni(s) -0.61 1.91 0.11"}, "run_times": ["a search for a fragment's poses with the learned potential PET-MAD (76 atoms): 443 s on 16 vCPUs (AMD EPYC).", "relaxations with a learned potential, and not DFT (76 atoms): 13 s on one shared H100.", "rev-vdW-DF2 relaxation of a slab, 4 runs (64 to 76 atoms): 78 to 568 s each on 16 vCPUs (AMD EPYC, Intel Xeon).", "rev-vdW-DF2 single point on a slab, with a search for lower electronic states, 3 runs (64 to 76 atoms): 145 to 218 s each on 16 vCPUs (AMD EPYC, Intel Xeon).", "r²SCAN+rVV10 single point on a slab, with a search for lower electronic states, 2 runs (64 to 76 atoms): 550 to 1,375 s each on 16 vCPUs (Intel Xeon).", "optB88-vdW single point on a slab, with a search for lower electronic states, 2 runs (64 to 76 atoms): 158 to 213 s each on 16 vCPUs (AMD EPYC, Intel Xeon).", "RPBE single point on a slab, with a search for lower electronic states, 2 runs (64 to 76 atoms): 217 to 316 s each on 16 vCPUs (Intel Xeon).", "rev-vdW-DF2 force constants of an adsorbate by finite differences in the DFT code, 2 runs (76 atoms): 810 to 823 s each on 16 vCPUs (AMD EPYC, Intel Xeon)."]}